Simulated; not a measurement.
{"formula": "FrNp3O9", "space_group": "P-1", "property": "orbital make-up of the electronic states", "method": {"name": "r²SCAN+U (U = 1 eV on Np), with Löwdin's projections of the states", "program": "dft", "known_error": "We haven't tested it with a U on an f shell, and without a U another choice of orbitals often changes a share by 10 to 60% of itself, and typically moves a centre by 0.1 eV, or by 0.3 for an early metal's d and 0.7 for a metal's p."}, "notes": ["The DFT code projects the states on free atoms' orbitals, made orthogonal by Löwdin's method, and our own script averages over energy, so counts and shares are approximate.", "A shell's centre is the mean energy of the middle 80% of its filled states, over all its element's atoms, and its marks are the means around their 10% and 90% points. Its count includes its share of the bonds, so a formally empty shell has one too.", "What a shell has below the lowest energy that is counted, as in the 2s bands of N, O and F, is left out, so its count can be short.", "Energies are from the valence-band top, and states are counted down to −12 eV. A shell may have gaps between its marks, so its centre is a mean and needn't be a level. Weight in a distant band can pull a mark far out, and the centre too.", "The U lowers the filled states of the shell that it acts on and raises the empty ones, so these figures depend on its size.", "In reality the 5f states of Np are much changed by spin–orbit coupling and by correlation, which are left out, so their figures are only a rough guide.", "The shares of the highest filled and the lowest empty state are means over any states that are degenerate with them. Those within 0.3 eV can differ, since a flatter band nearby can outweigh that state.", "The rest of the states lies in shells that aren't named, such as most elements' outer s, or in no orbital, as between the atoms. Most metals' empty p shells aren't projected on, so their neighbours' counts and shares take in part of that weight.", "The d shell of Np is wide enough to take in part of the neighbours' states, so its weight in the filled states can be too high.", "The remaining notes are on the crystal's structure and ground state.", "Nearly all the compounds of Fr from which the hull is built are copies of like elements' compounds, so a missing competing phase is likelier than usual.", "The ground state's moments on neptunium are the spins alone, without the orbital moments that spin–orbit coupling brings. The real moments on neptunium, and their order, may be quite different, or they may vanish.", "With spin–orbit coupling a gap in r²SCAN+U is usually too narrow, so it needn't be nearer the real one than the gap without.", "r²SCAN+U can choose the wrong magnetic order, or give one to a crystal that really has none.", "With a U, an order of the f orbitals can distort a crystal far more than it really does."], "caution": "The crystal's structure or ground state is in some doubt; see the notes after the results.", "structure": {"cell": {"a": 4.152, "b": 7.98, "c": 8.032, "alpha": 60.75, "beta": 89.83, "gamma": 89.68}, "sites": [["Fr", "1a", 0, 0, 0], ["Np", "1e", 0.5, 0.5, 0], ["Np", "1f", 0.5, 0, 0.5], ["Np", "1h", 0.5, 0.5, 0.5], ["O", "1b", 0, 0, 0.5], ["O", "1c", 0, 0.5, 0], ["O", "1g", 0, 0.5, 0.5], ["O", "2i", 0.4946, 0.212, 0.5891], ["O", "2i", 0.4987, 0.5943, 0.1774], ["O", "2i", 0.4997, 0.1956, 0.2279]], "relaxed_in": "r²SCAN+U (U = 1 eV on Np)", "starting_structure": "a guess, made by putting other elements into another crystal's structure, with its cell estimated from like compounds, by learned potentials and a fit to DFT's volumes"}, "values": {"filled_shells": {"Np 6d": {"electrons_per_atom": 1.6, "centre_eV": -3.93, "lower_mark_eV": -5.1, "upper_mark_eV": -2.5}, "Np 5f": {"electrons_per_atom": 3.6, "centre_eV": -2.07, "lower_mark_eV": -3.7, "upper_mark_eV": -0.5}, "O 2p": {"electrons_per_atom": 4.5, "centre_eV": -2.93, "lower_mark_eV": -4.6, "upper_mark_eV": -1.4}}, "shares_within_0.3_eV_of_the_valence_band_top_percent": {"Np 5f": 72, "O 2p": 25, "Np 6d": 1, "the rest": 2}, "shares_within_0.3_eV_of_the_conduction_band_bottom_percent": {"Np 5f": 92, "O 2p": 5, "Np 6d": 1, "the rest": 2}, "shares_of_the_highest_filled_state_percent": {"Np 5f": 69, "O 2p": 27, "Np 6d": 1, "the rest": 2}, "shares_of_the_lowest_empty_state_percent": {"Np 5f": 95, "O 2p": 2, "the rest": 3}}, "ground_state": {"method": "r²SCAN+U", "program": "dft", "energy_above_hull_meV_per_atom": 0, "magnetic_order": "antiferromagnetic"}, "notes_on_the_results": {"notes": ["The remaining notes are on the crystal's structure and ground state.", "The crystal's structure is within 0.1 Å of space group P2/m.", "The crystal's relaxation began in space group P6/mmm with 13 atoms in the primitive cell, and didn't keep that symmetry.", "The electrons with a U may settle in several states, and this is the lowest that a search found in this cell."]}, "run_times": {"this_property": ["r²SCAN+U single point with density of states (26 atoms, 48 k-points, 448-point k-mesh for the density of states, spin-polarised): 4.0 min on 16 vCPUs (Intel Xeon)."]}}